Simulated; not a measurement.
{"formula": "Sr2Zn(SeO3)3", "space_group": "P-1", "property": "band gap under pressure", "method": {"name": "r²SCAN, from cells of slightly less and more volume with the shape and atoms relaxed, at 0 K", "program": "dft", "known_error": "In our tests of r²SCAN on nine mostly stiff crystals without moments, the gap's dE/d ln V was on average 1.0 eV from the measured one and its dE/dP 7 meV per GPa, though a soft crystal's error per GPa can be many times that."}, "notes": ["The remaining notes are on the crystal's structure and ground state.", "The gap in r²SCAN is typically 20 to 30% too narrow, by our tests."], "caution": "Some of these results are doubtful; see the notes after them.", "values": {"gap_slope_with_pressure_meV_per_GPa": -26.1, "gap_slope_with_log_volume_eV": 1.2, "least_direct_gap_slope_with_log_volume_eV": null, "hydrostatic_bulk_modulus_GPa": 46.2}, "structure": {"cell": {"a": 7.362, "b": 7.619, "c": 8.743, "alpha": 103.23, "beta": 105.37, "gamma": 95.38}, "sites": [["Sr", "2i", 0.1243, 0.4828, 0.306], ["Sr", "2i", 0.2541, 0.9128, 0.11], ["Zn", "2i", 0.4107, 0.6599, 0.7464], ["Se", "2i", 0.1366, 0.9155, 0.7042], ["Se", "2i", 0.2635, 0.3626, 0.912], ["Se", "2i", 0.4038, 0.2108, 0.5443], ["O", "2i", 0.0093, 0.1245, 0.1811], ["O", "2i", 0.0244, 0.2984, 0.8547], ["O", "2i", 0.1321, 0.6973, 0.5955], ["O", "2i", 0.2734, 0.5902, 0.9135], ["O", "2i", 0.3236, 0.3597, 0.1136], ["O", "2i", 0.3327, 0.4205, 0.5698], ["O", "2i", 0.3538, 0.9448, 0.8482], ["O", "2i", 0.3731, 0.748, 0.3275], ["O", "2i", 0.4365, 0.1824, 0.356]], "relaxed_in": "r²SCAN", "starting_structure": "a guess, made by putting other elements into another crystal's structure, and relaxing or resizing it with learned potentials"}, "ground_state": {"method": "r²SCAN", "program": "dft", "energy_above_hull_meV_per_atom": 0, "band_gap_eV": 4.41, "magnetic_order": "none"}, "notes_on_the_results": {"notes": ["With 2% less and more volume (steps of 0.02 in ln V), and the shape and atoms relaxed, the pressure changes by +0.97 and −0.88 GPa, which is a bulk modulus of 46.2 GPa. Each 1% of volume changes a by 0.39%, b by 0.38% and c by 0.30%, and the angles too.", "The r²SCAN gap changes by −25 meV when squeezed and by +24 meV when stretched, so dE/d ln V is 1.20 eV and dE/dP is −26.1 meV per GPa.", "The least direct gap changes by −21 meV when squeezed and by +6 meV when stretched. Those make no single slope. The squeezed side alone gives a dE/d ln V of 1.07 eV and the stretched side 0.31, and neither counts as a result."]}, "run_times": {"this_property": ["r²SCAN relaxation in a fixed cell, 11 runs (30 atoms, 100 k-points): from 37 s (3 steps) to 1.7 min (6 steps) on 16 vCPUs (AMD EPYC), summing to 14 min.", "r²SCAN single point with band energies, 3 runs (30 atoms, bands at 56 k-points): from 17 s (36 k-points) to 25 s (3×3×3 k-mesh) on 16 vCPUs (AMD EPYC), summing to 66 s.", "Together these used 3.9 vCPU-hours."]}}